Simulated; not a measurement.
{"formula": "Zr10VBi5", "space_group": "I422", "property": "magnetic ground state among collinear orders", "method": {"name": "r²SCAN", "program": "dft", "known_error": "On metals of V to Ni other than oxides and halides in our tests, it told rightly whether a magnet has a net moment or is an antiferromagnet in 82 of 96, made strong magnets' net moments 14% too large on average, and gave moments to 13 of 22 that have no magnetic order. Its competing phases and elements may have used any of our builds. Put on one zero, their energies agreed within 0.13 meV per atom in nine of ten, but about one magnetic run in fifty ended in another state."}, "notes": ["The moments are spins alone, and a site's is that within a sphere whose radius is about 0.4 of its atom's shortest bond.", "A label such as Zr1 counts that element's sites, in the structure's order.", "The values with spin–orbit coupling rest on a further run, with no atom moved and the spins started along c. All the others leave it out.", "Plain r²SCAN's moments in the antiferromagnetic metals that we tested were about right where the measured ones are large, but 1 to 2 μB too high where those are about 2 μB or less. Plain r²SCAN also gives moments, small or large, to many metals that have no magnetic order."], "caution": "Some of these results are doubtful; see the notes after them.", "values": {"magnetic_order": "antiferromagnetic", "kind_of_order_is_decided_in_this_method": true, "net_moment_μB_per_formula_unit": 0.0, "site_moments_μB": {"Zr1": [0.06, -0.06, 0.0], "Zr2": [0.11, -0.11, 0.05, -0.05], "V": [1.77, -1.77]}, "with_spin_orbit": {"sizes_of_spin_moments_μB": {"V": 1.78}}, "without_it_on_the_same_k_points": {"sizes_of_spin_moments_μB": {"V": 1.78}}, "list_of_orders": [{"order": "the ground state's order (spins opposed in all of the V–V pairs at 5.67 Å and half at 8.54 Å)", "energy_meV_per_magnetic_atom": -70}, {"order": "spins opposed in none of the V–V pairs at 5.67 Å and all at 8.54 Å", "energy_meV_per_magnetic_atom": -26}, {"order": "parallel spins", "energy_meV_per_magnetic_atom": 0}, {"order": "spins opposed in none of the V–V pairs at 5.67 Å and half at 8.54 Å", "energy_meV_per_magnetic_atom": 15.1}]}, "structure": {"cell": {"a": 11.389, "c": 5.672}, "sites": [["Zr", "4c", 0, 0.5, 0], ["Zr", "16k", 0.0759, 0.2165, 0.2363], ["V", "2a", 0, 0, 0], ["Bi", "2b", 0, 0, 0.5], ["Bi", "8j", 0.1639, 0.6639, 0.25]], "relaxed_in": "r²SCAN", "starting_structure": "a calculated one, made by putting other elements into a structure from the Materials Project or the Crystallography Open Database and relaxing it with the learned potential PET-OMat"}, "ground_state": {"method": "r²SCAN", "program": "dft", "energy_above_hull_meV_per_atom": 0}, "notes_on_the_results": {"notes": ["By their coarse meshes of k-points, the list's energies can be several meV off.", "Spins are opposed in all of the V–V pairs at 5.67 Å. The spins form alternating (101) layers, 5.1 Å apart.", "This is the lowest state found from five collinear starts. The list's distances and energies, per V, are from rougher runs with fewer k-points, on the structure relaxed from parallel spins. With the two compared states relaxed and with the full k-points, this state lies 67 meV per V below parallel spins. The list leaves out the state without moments, which lies at +102."]}}